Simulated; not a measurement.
{"material": "amorphous Al₀.₉Sc₀.₁O₁.₅ on 4H-SiC", "family": "amorphous insulators on GaN and silicon carbide", "design": {"channel": "4H-SiC", "host": "Al", "guest": "Sc", "share": 0.1, "nitrogen": 0}, "what": "one cell of amorphous Al₀.₉Sc₀.₁O₁.₅", "formula": "Al45Sc5O75", "method": "Quenched from the melt with the learned potential PET-MAD, which also gave the vibrations, and relaxed with its cell in r²SCAN (our DFT code). The gap with vibrations is from one snapshot, so its difference from the gap at rest is noisy. A gap is at Γ. It passes over one filled level for every 20 anions, and up to as many empty ones that are spread over fewer than ten atoms. Our DFT code is version 0.2.0, and VASP is version 6.6.1, in our patched build r10. PET-MAD gives forces in two ways, as the gradient of its energy and by a quicker direct prediction, which needn't agree with it. This cell was quenched with the gradient, and the glasses in the method's own check against measurements with the direct forces. The optical permittivity is from r²SCAN in VASP.", "check_against_measurements": {"summary": "Barriers for holes were compared with 18 photoemission values from three groups, mostly of simple oxides on GaN. A change of insulator within one group's values was 0.63 eV off, against 1.03 eV for predicting no change, but among the metal oxides alone it was hardly better than predicting no change. Barriers for electrons failed the same check (1.6 eV off, no better than no change), and oxynitrides, the interface's own dipole and the other properties are unchecked.", "properties": {"barrier for holes": {"bar": "missed, with an error in a change of 0.63 eV, where 0.5 was allowed and predicting no change gives 1.03", "least_change_taken_as_resolved": "0.65 eV"}}, "failed": {"barrier for electrons": "an error in a change of 1.63 eV, against a bar of 0.50 and 1.60 for predicting no change"}}, "known_limit": "Against 12 measured cases on GaN and SiC, ten of this method's conduction edges were within about 0.8 eV, as often high as low. MgO's was about 3 eV too low, and that of an oxide of Al and Ti 1.5 eV too high. So a change in the barrier for electrons between insulators was no better than predicting none.", "caveats": ["By our own rule, a cell is partly crystallised if its cations' strongest Bragg peak is over half a perfect crystal's. Glassy ones have 0.15 to 0.4 of it, and some lie between.", "The hybrid's gaps of these glasses can miss those of real films by about 2 eV either way. Silica's is 9.9 eV against a measured 8.9 (Afanas'ev and Stesmans, 2000), and MgO's barriers on GaN are 2.3 eV for holes and 0.1 for electrons, against a measured 1.2 and 2.8 (Supardan and colleagues, 2019)."], "quench_ps": 14.4, "partly_crystallised": false, "density_g_cm3": 3.249, "optical_permittivity_zz": 2.94, "gap_ev": {"r2scan": 4.631, "hse06": 5.694, "dielectric_dependent_pbe0": 7.345, "dielectric_dependent_pbe0_with_vibrations": 7.161}, "cations": {"Al": {"anions_around": 4.622, "median_bond_angstrom": 1.815}, "Sc": {"anions_around": 6.6, "median_bond_angstrom": 2.123}}, "largest_force_left_ev_angstrom": 0.013, "structure_from_learned_potential": {"lattice_angstrom": [[11.055, 0.0, 0.0], [0.0, 11.055, 0.0], [0.0, 0.0, 11.055]], "sites_fractional": [["Al", 0.1619, 0.3973, 0.6277], ["O", 0.5364, 0.3837, 0.9723], ["O", 0.6839, 0.1444, 0.5639], ["O", 0.3141, 0.8925, 0.8051], ["Al", 0.29, 0.7351, 0.8796], ["O", 0.8495, 0.3299, 0.4002], ["O", 0.731, 0.382, 0.6141], ["Al", 0.7767, 0.1815, 0.9829], ["O", 0.1399, 0.751, 0.8], ["Sc", 0.8452, 0.9118, 0.1149], ["Al", 0.9025, 0.9562, 0.6668], ["O", 0.0088, 0.6456, 0.6213], ["O", 0.3972, 0.0332, 0.1093], ["Al", 0.3547, 0.9281, 0.2242], ["O", 0.5805, 0.5114, 0.7601], ["Al", 0.9591, 0.7174, 0.4882], ["O", 0.4636, 0.5742, 0.5446], ["O", 0.8404, 0.6514, 0.4063], ["O", 0.3758, 0.1551, 0.9286], ["O", 0.0225, 0.949, 0.7735], ["O", 0.8568, 0.7707, 0.98], ["Al", 0.3877, 0.3788, 0.0227], ["O", 0.994, 0.4924, 0.3436], ["Sc", 0.6691, 0.458, 0.0884], ["O", 0.2122, 0.5352, 0.5487], ["Al", 0.0632, 0.615, 0.2674], ["O", 0.679, 0.2325, 0.3008], ["O", 0.6022, 0.6897, 0.3414], ["Al", 0.8978, 0.4308, 0.9516], ["O", 0.4772, 0.8247, 0.2062], ["Al", 0.7253, 0.6722, 0.2346], ["Al", 0.6436, 0.1163, 0.1939], ["O", 0.4402, 0.0403, 0.6097], ["Al", 0.6857, 0.0408, 0.4414], ["Al", 0.4809, 0.6297, 0.6959], ["O", 0.2338, 0.8283, 0.1843], ["Al", 0.1803, 0.6497, 0.6678], ["Al", 0.5969, 0.592, 0.4588], ["O", 0.6691, 0.4657, 0.4063], ["O", 0.3353, 0.6389, 0.7547], ["Al", 0.6653, 0.8095, 0.6157], ["Al", 0.9629, 0.9853, 0.4038], ["Al", 0.2785, 0.4083, 0.2336], ["O", 0.8173, 0.0061, 0.9383], ["O", 0.0056, 0.703, 0.1527], ["Al", 0.1072, 0.9189, 0.166], ["O", 0.6348, 0.6545, 0.098], ["Al", 0.1571, 0.1603, 0.3177], ["O", 0.1258, 0.5039, 0.7519], ["Al", 0.5894, 0.357, 0.8266], ["O", 0.3131, 0.9211, 0.3916], ["O", 0.1303, 0.2523, 0.7443], ["O", 0.815, 0.6308, 0.7606], ["O", 0.5185, 0.2715, 0.4918], ["Sc", 0.8351, 0.2593, 0.7081], ["O", 0.9906, 0.5813, 0.9187], ["Al", 0.5365, 0.174, 0.6169], ["O", 0.0561, 0.31, 0.5401], ["Al", 0.1528, 0.5002, 0.9173], ["O", 0.5162, 0.7949, 0.6763], ["O", 0.0568, 0.3804, 0.9758], ["O", 0.9807, 0.933, 0.2567], ["Al", 0.6892, 0.9192, 0.8783], ["O", 0.6139, 0.9325, 0.0351], ["Al", 0.3649, 0.2949, 0.4586], ["O", 0.1368, 0.1182, 0.9616], ["Al", 0.1732, 0.8936, 0.7189], ["Al", 0.8444, 0.1975, 0.2866], ["O", 0.8038, 0.1011, 0.1522], ["O", 0.3011, 0.2825, 0.1233], ["O", 0.1803, 0.3212, 0.3333], ["O", 0.3753, 0.4244, 0.3673], ["O", 0.2994, 0.3159, 0.604], ["O", 0.7588, 0.8994, 0.7146], ["O", 0.328, 0.676, 0.3606], ["O", 0.8132, 0.3274, 0.0493], ["O", 0.9297, 0.1115, 0.6347], ["O", 0.5905, 0.0165, 0.3085], ["O", 0.7591, 0.517, 0.95], ["O", 0.4045, 0.7446, 0.9927], ["O", 0.0357, 0.9047, 0.0221], ["Sc", 0.3195, 0.2511, 0.7858], ["Al", 0.3364, 0.5513, 0.4528], ["O", 0.2018, 0.0397, 0.6347], ["Al", 0.6784, 0.3133, 0.4562], ["Al", 0.7571, 0.6696, 0.9109], ["Al", 0.0826, 0.1543, 0.5999], ["O", 0.2034, 0.6386, 0.9876], ["O", 0.2866, 0.3959, 0.8983], ["O", 0.675, 0.6512, 0.5861], ["Al", 0.5037, 0.0598, 0.9837], ["Al", 0.9927, 0.0232, 0.9144], ["O", 0.089, 0.0762, 0.4443], ["O", 0.9357, 0.8784, 0.5264], ["O", 0.3093, 0.1539, 0.4088], ["O", 0.742, 0.8313, 0.2346], ["O", 0.0015, 0.2143, 0.2774], ["O", 0.5531, 0.0036, 0.8313], ["O", 0.1907, 0.06, 0.1946], ["O", 0.9051, 0.4121, 0.7822], ["O", 0.6121, 0.1634, 0.0455], ["Al", 0.2325, 0.7832, 0.4237], ["Al", 0.0231, 0.3415, 0.3812], ["O", 0.8316, 0.0698, 0.3915], ["O", 0.6339, 0.7654, 0.8867], ["Al", 0.0711, 0.2472, 0.8944], ["O", 0.0852, 0.7277, 0.3871], ["Al", 0.8307, 0.4935, 0.3605], ["O", 0.3951, 0.4905, 0.1348], ["Al", 0.5991, 0.8498, 0.3152], ["Al", 0.9645, 0.5658, 0.7554], ["Al", 0.7209, 0.5285, 0.6816], ["Al", 0.4504, 0.9298, 0.7342], ["O", 0.2136, 0.7957, 0.585], ["O", 0.6523, 0.8883, 0.4781], ["O", 0.4956, 0.2622, 0.7401], ["O", 0.7865, 0.5272, 0.2113], ["O", 0.7124, 0.2517, 0.8383], ["Al", 0.2724, 0.1323, 0.0611], ["O", 0.1914, 0.5415, 0.215], ["Al", 0.55, 0.7819, 0.0443], ["O", 0.9297, 0.1782, 0.8851], ["Al", 0.0144, 0.7236, 0.9973], ["Al", 0.3073, 0.0315, 0.5092], ["Sc", 0.3236, 0.6612, 0.1497]]}, "structure_after_r2scan": {"lattice_angstrom": [[11.343, -0.295, 0.137], [-0.295, 10.986, -0.175], [0.137, -0.175, 10.835]], "sites_fractional": [["Al", 0.1653, 0.3992, 0.6278], ["O", 0.5417, 0.3756, 0.9621], ["O", 0.6771, 0.1611, 0.546], ["O", 0.3098, 0.9046, 0.8054], ["Al", 0.2883, 0.7466, 0.8845], ["O", 0.8443, 0.3277, 0.4012], ["O", 0.7055, 0.3919, 0.6809], ["Al", 0.7953, 0.1682, 0.9798], ["O", 0.1326, 0.763, 0.8305], ["Sc", 0.8515, 0.9028, 0.1199], ["Al", 0.9021, 0.9593, 0.6691], ["O", 0.0108, 0.6478, 0.6335], ["O", 0.4, 0.0407, 0.114], ["Al", 0.3621, 0.9276, 0.2245], ["O", 0.5625, 0.5453, 0.7788], ["Al", 0.9642, 0.7159, 0.4976], ["O", 0.4628, 0.5758, 0.5484], ["O", 0.8495, 0.6384, 0.4253], ["O", 0.3808, 0.1566, 0.9263], ["O", 0.021, 0.9493, 0.7695], ["O", 0.8566, 0.7536, 0.0019], ["Al", 0.3932, 0.3776, 0.0109], ["O", 0.9856, 0.4875, 0.3129], ["Sc", 0.6785, 0.3903, 0.0876], ["O", 0.2115, 0.5391, 0.5457], ["Al", 0.0708, 0.6167, 0.2577], ["O", 0.684, 0.2254, 0.2803], ["O", 0.5938, 0.674, 0.3395], ["Al", 0.9079, 0.4314, 0.9604], ["O", 0.4782, 0.8206, 0.2057], ["Al", 0.6992, 0.6576, 0.2153], ["Al", 0.6472, 0.0861, 0.1756], ["O", 0.4351, 0.0444, 0.6061], ["Al", 0.6867, 0.0351, 0.4392], ["Al", 0.4673, 0.6391, 0.7033], ["O", 0.2436, 0.8298, 0.1775], ["Al", 0.1749, 0.6511, 0.6715], ["Al", 0.5991, 0.5862, 0.4664], ["O", 0.6743, 0.4573, 0.4346], ["O", 0.3213, 0.6554, 0.7482], ["Al", 0.658, 0.8156, 0.6198], ["Al", 0.9583, 0.9844, 0.4049], ["Al", 0.2792, 0.4115, 0.2265], ["O", 0.8225, 0.9967, 0.935], ["O", 0.0425, 0.7197, 0.1421], ["Al", 0.1058, 0.8934, 0.1666], ["O", 0.6287, 0.6598, 0.0746], ["Al", 0.1508, 0.1599, 0.3116], ["O", 0.1273, 0.507, 0.7534], ["Al", 0.6073, 0.3478, 0.8142], ["O", 0.3099, 0.9248, 0.3922], ["O", 0.13, 0.2581, 0.7389], ["O", 0.8142, 0.6271, 0.7799], ["O", 0.5115, 0.268, 0.473], ["Sc", 0.8326, 0.2648, 0.7055], ["O", 0.9953, 0.5799, 0.9257], ["Al", 0.5306, 0.1804, 0.6028], ["O", 0.0555, 0.316, 0.5353], ["Al", 0.1636, 0.4967, 0.9155], ["O", 0.5114, 0.8027, 0.681], ["O", 0.0638, 0.3835, 0.9822], ["O", 0.9795, 0.9232, 0.2585], ["Al", 0.6894, 0.9314, 0.8724], ["O", 0.612, 0.9544, 0.0484], ["Al", 0.3633, 0.3005, 0.4512], ["O", 0.1477, 0.1207, 0.9486], ["Al", 0.1701, 0.9026, 0.7272], ["Al", 0.8449, 0.1913, 0.2811], ["O", 0.8073, 0.0892, 0.1463], ["O", 0.3047, 0.2826, 0.1181], ["O", 0.1762, 0.324, 0.3241], ["O", 0.3743, 0.43, 0.3619], ["O", 0.3013, 0.3234, 0.601], ["O", 0.754, 0.9136, 0.7091], ["O", 0.3315, 0.6859, 0.3689], ["O", 0.8342, 0.314, 0.0564], ["O", 0.9272, 0.1146, 0.636], ["O", 0.5946, 0.0076, 0.3088], ["O", 0.7627, 0.4979, 0.9639], ["O", 0.4106, 0.7655, 0.9824], ["O", 0.0322, 0.909, 0.0207], ["Sc", 0.3166, 0.2393, 0.7768], ["Al", 0.3391, 0.5582, 0.453], ["O", 0.201, 0.0518, 0.638], ["Al", 0.6685, 0.2984, 0.4298], ["Al", 0.7395, 0.6586, 0.9383], ["Al", 0.079, 0.1603, 0.5982], ["O", 0.2296, 0.6268, 0.9842], ["O", 0.2877, 0.3872, 0.8903], ["O", 0.6755, 0.6609, 0.5906], ["Al", 0.5041, 0.0765, 0.9833], ["Al", 0.0003, 0.0243, 0.9164], ["O", 0.0836, 0.0786, 0.4441], ["O", 0.9347, 0.877, 0.5277], ["O", 0.2996, 0.1587, 0.4038], ["O", 0.735, 0.818, 0.2332], ["O", 0.998, 0.2098, 0.2754], ["O", 0.5537, 0.0068, 0.8345], ["O", 0.1821, 0.0559, 0.1865], ["O", 0.9173, 0.4028, 0.7895], ["O", 0.6211, 0.1782, 0.0492], ["Al", 0.2311, 0.7843, 0.4298], ["Al", 0.0233, 0.3458, 0.3724], ["O", 0.8303, 0.0638, 0.3892], ["O", 0.6469, 0.779, 0.891], ["Al", 0.0792, 0.2502, 0.8959], ["O", 0.0874, 0.7246, 0.3888], ["Al", 0.8282, 0.4914, 0.3599], ["O", 0.3953, 0.4937, 0.1257], ["Al", 0.5955, 0.8386, 0.318], ["Al", 0.9581, 0.5619, 0.7632], ["Al", 0.7002, 0.5509, 0.7014], ["Al", 0.4466, 0.9384, 0.7348], ["O", 0.2018, 0.801, 0.5937], ["O", 0.6458, 0.8851, 0.479], ["O", 0.4955, 0.2616, 0.7346], ["O", 0.7568, 0.5142, 0.2169], ["O", 0.7208, 0.2301, 0.8427], ["Al", 0.2735, 0.1285, 0.06], ["O", 0.1984, 0.545, 0.2169], ["Al", 0.5522, 0.7948, 0.0382], ["O", 0.9417, 0.1728, 0.895], ["Al", 0.0141, 0.734, 0.9816], ["Al", 0.3022, 0.0405, 0.5079], ["Sc", 0.3311, 0.6624, 0.1416]]}, "run_times": ["r²SCAN and HSE06 on the channel's crystal in our DFT code (8 atoms): 8 s on 16 vCPUs (Intel Xeon).", "melt and quench of the insulator on the channel with PET-MAD, 10 runs (295 atoms): 708 to 4,097 s each on 16 vCPUs (AMD EPYC, Intel Xeon).", "r²SCAN relaxation of the stack in our DFT code, 10 runs (391 atoms): 145 to 469 s each on 16 vCPUs (AMD EPYC, Intel Xeon).", "melt, quench and vibrations of the glass with PET-MAD, on its energy's gradient, 6 runs (125 atoms): 2,994 to 4,761 s each on 4 vCPUs (AMD EPYC, Intel Xeon).", "r²SCAN relaxation of the glass in our DFT code, 6 runs (125 atoms): 98 to 219 s each on 16 vCPUs (AMD EPYC).", "levels of the glass in our DFT code, once with HSE06 and twice with dielectric-dependent PBE0, 6 runs (125 atoms): 138 to 210 s each on 16 vCPUs (AMD EPYC)."]}